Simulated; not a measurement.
{"film": "amorphous InGaZnO₄ of low density (4.75 g/cm³)", "defect": "one added H", "series": "Added H atoms in amorphous InGaZnO₄ of low density (4.75 g/cm³), from site to site", "method": "Plane-wave PAW DFT in our DFT code, at the one k-point (¼, ¼, ¼) and at the film's own fixed lattice. r²SCAN found the structures, with the middle of a smooth cutoff at 330 eV in the searches and then at 540 eV. HSE06, DD-PBE0 and HISS are single points at those structures, at 510 eV. DD-PBE0 has 1/ε∞ = 0.337 of exact exchange, by the film's calculated ε∞, and HISS is a double range-separated hybrid. An even number of electrons was relaxed without spin, and then tested for a lower magnetic state in r²SCAN, but in the hybrids only at saddles with a narrow gap. \"HSE06, relaxed\" is no single point, but has each structure converged again in HSE06. At each charge DFT relaxed starting structures about the site, and for a full shell that stayed there a learned potential proposed more. The lowest form at the site was taken, which needn't be the lowest in the cell. Where hops were searched, it then settled, step by step, into any lower minimum that it reaches with its electrons kept, either over less than 0.2 eV or, if that minimum is no hop away, by a way no higher than its lowest hop. Values are for the settled form unless they say otherwise. H was searched throughout one sphere, of radius 3.5 Å about an O, so its forms lie at different places. At +1 it's a hydroxyl. At −1 it was searched as H⁻ on metal, and separately as a hydroxyl beside two electrons that metals trap within 4.2 Å of the H, and a level takes the lower of those in each method unless it says otherwise. That second search mostly began by drawing two metals together as the O between them made way. It had no learned potential, hops or settling, so how fast its form arises is unknown, and charge 0 wasn't started from it. A formation energy has the Fermi level at the conduction edge, counts O from ½O₂ and H from ½H₂ at rest, and has Kumagai and Oba's correction for a charge's images. A level (q/q′) is the Fermi level at which those charges tie. Levels are counted from the same method's conduction edge in the perfect cell, with its atoms at rest, so a negative one is in the gap and a positive one in the band. That edge is at Γ, from a 2×2×2 mesh. Electrons that spread over more than a quarter of the atoms are the band's, and give no value. Atoms' shares and charges, lengths and harmonic wavenumbers are r²SCAN's. A free energy adds the ideal gas and three modes for each atom that comes or goes, and no other change in the film's vibrations or edges. To see whether the glass itself had relaxed, each full shell's form was undone, with any missing O put back in the best of up to 25 holes. A form one hop away wasn't, and may include such a gain. It's the end of one of the lowest few hops, and others may end lower. In, Ga and Zn count as bonded to O within 2.65, 2.35 and 2.5 Å, and to H within 2.45, 2.2 and 2.25. A bond to O is broken or made if it passes that by 0.15 Å on both sides. Coordinates are in Å from the O, the vacant site, the H or the middle of two H.", "film's_making": "The film is modelled by 8 cubic, periodic and stoichiometric cells of 168 atoms, with no surface and no hydrogen of their own. A learned potential cooled each from a melt, at 10 K/ps from 1,900 to 700 K, in a swollen box that it then released, which left it less dense, with wider voids. r²SCAN relaxed the cells to zero pressure, though a cube keeps a shear stress of about 1 GPa, and aged them: it put a vacancy (neutral, and +2) or a proton at each O, or a hydride beside each metal atom, relaxed, undid that and relaxed again, and kept any form that was over 0.04 eV lower with no O–O or metal–metal bond. A wider search can still find lower ones. A sputtered or ALD film isn't made so, and its structure may differ.", "known_errors": "At 34 sites r²SCAN's search was repeated with twice the effort and another seed. Of their 60 forms, 49 kept their energy within 0.05 eV. Seven came out lower, by up to 0.4 eV (about 30% of r²SCAN's gap), and four higher, by up to 0.75. Forms in five compositions were relaxed again in cells eight times as large, in r²SCAN at the lower cutoff and with no new search. Some bare vacancies then gave their electrons to the band, and fell by 0.4 to 1.5 eV (30% of r²SCAN's gap or more), so the small cell can hold forms that a film wouldn't. They were all three neutral ones whose filled level lay within 0.3 eV of the conduction edge, three of 13 from there to 0.7, and seven of nine at +1 within 0.6, but none of 13 deeper forms. With electrons kept at the defect, 39 levels moved by 0.05 eV (root mean square; 4% of that gap), and 81 formation energies by 0.06, but 20 others, in which more than five atoms move over 0.5 Å, by 0.18 (15%). At the same structures, 16 r²SCAN levels differed in VASP by 0.04 eV, and 40 formation energies by 0.07 (root mean squares; 3 and 5% of the gap). From each method's conduction edge, 29 levels lay on average 0.57 eV higher in r²SCAN than in the RPA with G₀W₀'s edge, and 0.40 higher in HSE06 (19 and 14% of G₀W₀'s gap). DD-PBE0's and HISS's differed from the RPA's by 2 and 5% of it (root mean squares), though their gaps are 17% wider. Those tests were made before the hydroxyl was searched at −1. With about twice the starts its energy stayed within 0.05 eV at 17 of 24 sites, fell at six, by up to 0.3 eV (about 25% of r²SCAN's gap), and rose at one, by 0.4. A site then also starts from the whole cell's other minima, which lowered about one in eight, by a median of 0.3 eV and up to 1.2. Others may be missed by as much. In cells eight times as large, 20 forms with two electrons trapped beside one H were relaxed again too. Five of the nine whose filled level lay over r²SCAN's conduction edge or within 0.3 eV of it gave them to the band, but none of 11 deeper ones. With their electrons kept, their levels moved by 0.05 eV (root mean square; 3% of r²SCAN's gap). With the hydroxyl, 13 r²SCAN levels differed in VASP by 0.02 eV (2% of the gap), and 11 lay on average 0.57 eV over the RPA's, HSE06's 0.36 over, DD-PBE0's 0.04 under and HISS's 0.06 over (19, 12, 1 and 2% of G₀W₀'s gap). The correction for images puts its whole charge at the H, which by a model of two point charges lowers its level by about 0.02 eV.", "lab_check": "We found no measured thermodynamic level or formation energy of this defect in an amorphous film, so those and their trends with composition are unchecked. r²SCAN and HSE06 make H a shallow donor in crystalline ZnO, In₂O₃ and β-Ga₂O₃, as H or muonium is observed to be, while DD-PBE0 and HISS put its (+1/−1) level 0.3 eV under β-Ga₂O₃'s conduction edge. In dense amorphous InGaZnO₄ each method makes the lowest H⁺ stabler than the lowest H⁻ up to the conduction edge, in all eight cells, and in HSE06 no neutral atom was stable at any of 58 sites, as measured carriers and muons imply. A hydroxyl beside two trapped electrons, which was searched after that check, is stabler than the cell's lowest H⁺ at the edge in one of them in DD-PBE0 and HISS, and in none in r²SCAN or HSE06. With no bar set, H⁻'s filled level there (at the 50 or so sites where it stood out from the valence band) was on average 27% shallower in HSE06 than a measured state that grows with H but may be OH's, and 3 to 6% deeper in HISS and DD-PBE0. Five of hydrogen's harmonic wavenumbers in crystalline ZnO and In₂O₃ were 5.3% from measured ones in r²SCAN (root mean square, with the stretches' anharmonicity taken out), which just misses our bar of 5%. HSE06's gap of amorphous InGaZnO₄ is 21% under measured ones, and DD-PBE0's and HISS's are 8 to 9% over.", "cell": {"atoms": "In24 Ga24 Zn24 O96", "side_Å": 13.84, "film's_density_g/cm³": 4.75}, "site": "cell 6, site 84, an O that was chosen at random, apart from its cell's others", "cell's_gap_eV": {"r²SCAN": 1.45, "HSE06": 2.57, "DD-PBE0": 4.1, "HISS": 3.4, "HSE06, relaxed": 2.64}, "calculated_static_permittivity_in_the_correction": 8.0, "charges": [{"charge": "+1", "starting_structures": "57, of which 19 went to another place or bonding", "hydrogen_is": "a hydroxyl", "hydrogen": [{"nearest_O_Å": 0.993, "next_O_Å": 1.71, "between_those_O_Å": 2.65, "nearest_O's_metals": "Ga at 1.87 Å (4 O), In at 2.19 Å (6 O), In at 2.60 Å (5 O)", "Bader_charge_e": 0.63}], "from_the_chosen_site_Å": 2.97, "film's_change": {"furthest_move": "Zn by 0.98 Å", "move_over_0.5_Å": "1 Zn, 5 O and 1 Ga", "bonds_broken": "1 Ga–O and 1 Zn–O"}, "atoms_within_3.5_Å_xyz": "H 0.00 0.00 0.00; O 0.21 0.67 0.70; O -0.09 -0.66 -1.57; Ga 1.89 1.37 0.26; Ga -2.05 -0.20 -1.55; O -2.67 0.40 0.13; In -1.50 1.96 1.15; O 2.71 0.08 -0.77; Ga 1.72 -0.65 -2.20; Ga -0.56 -2.50 -1.75; O 0.28 -3.27 -0.26; O -1.39 2.91 -0.83; O -1.18 0.85 3.02; In 0.87 0.58 3.21; O 2.39 1.34 2.02; O -2.32 -2.03 -1.53; O 1.65 3.04 -0.42", "H's_wavenumbers_cm⁻¹": [3170, 1136, 823], "formation_energy_eV": {"r²SCAN": -0.57, "HSE06": -0.43, "DD-PBE0": 0.17, "HISS": -0.21, "HSE06, relaxed": -0.4}, "of_which_the_images'_correction_in_r²SCAN_eV": 0.15}, {"charge": "0", "searched_without": "any start from the hydroxyl beside trapped electrons, which with one electron may be a form too, and the lowest", "starting_structures": "2, of which 2 gave electrons to the conduction band", "no_form": "r²SCAN found none here, and the hybrids weren't tried."}, {"charge": "−1", "searched_as": "H⁻ on metal", "starting_structures": "45, of which 19 went to another place or bonding and 5 gave electrons to the conduction band", "hydrogen_is": "H on metal", "hydrogen": [{"nearest_O_Å": 2.715, "its_metals": "Ga at 1.56 Å (3 O)", "Bader_charge_e": -0.4}], "from_the_chosen_site_Å": 3.06, "film's_change": {"furthest_move": "Ga by 1.95 Å", "move_over_0.5_Å": "1 Ga, 1 Zn and 2 O", "bonds_broken": "2 Ga–O and 1 Zn–O", "bonds_made": "1 In–O"}, "atoms_within_3.5_Å_xyz": "H 0.00 0.00 0.00; Ga 1.50 0.25 0.32; O -0.04 -1.44 2.30; O 2.30 1.50 -0.69; O 2.40 -1.38 0.64; O 1.58 1.06 2.14; Ga 0.59 -0.02 3.27", "H's_wavenumbers_cm⁻¹": [1919, 672, 540], "highest_filled_Kohn–Sham_level_with_over_8%_on_H,_where_near_or_over_the_valence_edge_eV": {"r²SCAN": -0.89, "HSE06": -1.9, "DD-PBE0": -3.41, "HISS": -2.74, "HSE06, relaxed": -1.94}, "formation_energy_eV": {"r²SCAN": 1.6, "HSE06": 1.41, "DD-PBE0": 0.9, "HISS": 1.23, "HSE06, relaxed": 1.38}, "of_which_the_images'_correction_in_r²SCAN_eV": 0.16, "a_lower_form_one_hop_away": {"hop": "H moves among the metals", "barrier_in_r²SCAN_eV": 0.84, "formation_energy_eV": {"r²SCAN": 0.35, "HSE06": 0.1, "DD-PBE0": -0.46, "HISS": -0.18, "HSE06, relaxed": 0.07}}, "to_add_for_a_free_energy_eV": {"for its H, against 0.05 bar of H₂": {"100 °C": 0.31}}}, {"charge": "−1", "searched_as": "a hydroxyl beside two trapped electrons", "starting_structures": "99, of which 36 went to another place or bonding, 15 trapped their charge elsewhere in the film and 25 gave electrons to the conduction band", "hydrogen_is": "a hydroxyl", "hydrogen": [{"nearest_O_Å": 0.975, "next_O_Å": 2.32, "between_those_O_Å": 3.23, "nearest_O's_metals": "Zn at 2.08 Å (4 O), In at 2.20 Å (5 O), In at 2.21 Å (6 O)", "Bader_charge_e": 0.6}], "trapped_electrons": {"of_the_highest_filled_level": "In with 3 O has 29% (and gains 0.84 e), Zn with 3 O has 16% (and gains 0.26 e)", "closest_of_those_metals": "In–Zn at 2.73 Å, against 5.11 in the perfect film"}, "from_the_chosen_site_Å": 3.24, "film's_change": {"furthest_move": "In by 1.98 Å", "move_over_0.5_Å": "1 In, 1 Zn and 1 O", "bonds_broken": "2 In–O"}, "atoms_within_3.5_Å_xyz": "H 0.00 0.00 0.00; O 0.38 0.42 -0.79; O -0.03 -1.41 1.84; O 0.10 1.48 1.85; In 1.12 2.23 0.22; Zn -0.89 -0.03 -2.37; O -1.63 -1.56 -1.43; In 2.39 -0.24 -1.45; O -2.64 0.19 1.11; Ga 1.29 -2.40 1.06; In -2.04 -1.84 1.15; O 2.69 -1.44 0.35; Zn 0.45 -0.05 3.16; O 1.07 -1.59 -2.59; Ga -0.17 -2.71 -1.79; O -2.21 1.44 -2.06; O 3.01 1.53 -0.40; O 0.39 -3.42 -0.19", "H's_wavenumbers_cm⁻¹": [3578, 914, 726], "trapped_electrons'_Kohn–Sham_level_eV": {"r²SCAN": -0.68, "HSE06": -1.31, "DD-PBE0": -2.59, "HISS": -1.78, "HSE06, relaxed": -1.41}, "formation_energy_eV": {"r²SCAN": 0.79, "HSE06": 0.56, "DD-PBE0": 0.13, "HISS": 0.59, "HSE06, relaxed": 0.53}, "of_which_the_images'_correction_in_r²SCAN_eV": 0.13, "relaxed_at_+1,_in_r²SCAN_at_the_lower_cutoff": {"over_the_form_given_at_+1_eV": 1.54, "film's_furthest_atom_from_its_first_place_Å": 1.76}}], "level_(+1/−1)_from_the_conduction_edge_eV": {"r²SCAN": 0.68, "HSE06": 0.5, "DD-PBE0": -0.02, "HISS": 0.4, "HSE06, relaxed": 0.47}, "that_level_with_each_form_at_−1_eV": {"searched as H⁻ on metal": {"r²SCAN": 1.08, "HSE06": 0.92, "DD-PBE0": 0.37, "HISS": 0.72, "HSE06, relaxed": 0.89}, "searched as a hydroxyl beside two trapped electrons": {"r²SCAN": 0.68, "HSE06": 0.5, "DD-PBE0": -0.02, "HISS": 0.4, "HSE06, relaxed": 0.47}}, "that_level_with_the_lower_forms_one_hop_away_eV": {"r²SCAN": 0.46, "HSE06": 0.26, "DD-PBE0": -0.31, "HISS": 0.02, "HSE06, relaxed": 0.23}, "stable_charge_at_the_conduction_edge,_before_any_hop": {"r²SCAN": "+1", "HSE06": "+1", "DD-PBE0": "−1", "HISS": "+1", "HSE06, relaxed": "+1"}, "those_methods_agree_on_it": false, "notes": ["At charge +1, the film doesn't go back once the defect is undone, but in r²SCAN stays 0.08 eV over where it began.", "In the first form at −1, the film doesn't go back once the defect is undone, but in r²SCAN stays 0.08 eV over where it began.", "In the second form at −1, a start whose charge was trapped further off, and so doesn't count as this defect's, lay 0.2 eV lower in the search."], "note_on_the_runs": "A run of rough relaxations has up to four, with the time of all and the steps of the longest.", "run_times": ["rough r²SCAN relaxations of a search, in our DFT code, 33 runs (168 to 169 atoms): 61 to 1,256 s each on 8 vCPUs (AMD EPYC, Intel Xeon).", "relaxations with a learned potential, and not DFT, 2 runs (169 atoms): 6 to 7 s each on one shared H100.", "r²SCAN relaxation and single point, in our DFT code, 6 runs (168 to 169 atoms): 246 to 748 s each on 8 vCPUs (AMD EPYC, Intel Xeon).", "single points in HSE06, DD-PBE0, HISS, with the search for lower states, in our DFT code, 3 runs (168 to 169 atoms): 54 to 61 s each on one H200.", "HSE06 relaxation and single point, in our DFT code, 2 runs (169 atoms): 24 to 27 s each on one H200.", "r²SCAN force constants by finite differences, in our DFT code, 3 runs (169 atoms): 326 to 499 s each on 8 vCPUs (AMD EPYC).", "the molecule H₂ in each method, in our DFT code (2 atoms): 55 s on one H200.", "rough r²SCAN relaxations of a search, in our DFT code, 27 runs (168 to 169 atoms): 268 to 3,927 s each on 4 vCPUs (AMD EPYC, Intel Xeon).", "single points in HSE06, DD-PBE0, HISS, with the search for lower states, in our DFT code (169 atoms): 54 s on one H100.", "HSE06 relaxation and single point, in our DFT code, 2 runs (168 to 169 atoms): 25 to 32 s each on one H100.", "single points in r²SCAN, HSE06, DD-PBE0, HISS, with the search for lower states, in our DFT code (168 atoms): 139 s on one H200.", "single points in HSE06, with the search for lower states, in our DFT code (168 atoms): 41 s on one H200."]}